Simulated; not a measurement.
{"formula": "Pt2GeSi", "space_group": "P2_1/m", "property": "optical response and colour of a metal", "method": {"name": "r²SCAN", "program": "dft", "known_error": "In our tests on 21 metals, its reflectance near 633 nm missed the measured one by 4 percentage points in the median, but by 19 to 28 in copper, TiN and AuAl₂, and in an earlier test by 38 in VN."}, "notes": ["The spectrum is that of independent particles, without local fields or spin–orbit coupling. The free electrons' damping isn't calculated, but taken as 0.1 eV. The transitions between bands are smeared by 0.1 eV, and their lifetimes, which would smooth peaks and dips, are left out.", "A reflectance is a flat surface's at normal incidence, and the colour is that of its mirror reflection in daylight. They and ε are means over polarisations. The film is free-standing and has that mean ε, and the sunlight is AM1.5G. The sphere is far smaller than the wavelength, and a value for a range is a mean over photon energy.", "The lowest plasmon is taken as the first energy at which ε₁ rises through zero with an ε₂ under 2, or under 5 if that zero is sharp. The strongest peak of energy loss can lie far higher. Over 8 eV ε₁ often grazes zero, so the plasmon can be many eV wide, and another zero could have counted. Its energy hasn't been tested against measurement."], "values": {"unscreened_plasma_energy_of_free_electrons_eV": 4.63, "least_unscreened_plasma_energy_over_polarisations_eV": 4.25, "polarisation_of_plasmon_and_onset": "in the direction in which the crystal conducts best", "lowest_plasmon_eV": 19.64, "interband_onset_eV": null, "reflectance_percent": {"450 nm": 51, "550 nm": 45, "633 nm": 44, "650 nm": 44}, "permittivity_at_633_nm": {"ε1": 8.4, "ε2": 16}, "interband_ε2": {"0.5 eV": 47, "0.75 eV": 22, "1 eV": 18, "1.25 eV": 15, "1.5 eV": 13, "2 eV": 15, "3 eV": 17, "5 eV": 11}, "colour_CIELAB": {"L*": 73, "a*": 1, "b*": -5, "C*": 5}, "sunlight_absorbed_by_an_opaque_piece_percent": 49, "daylight_through_a_10_nm_film_percent": 26, "width_of_hyperbolic_range_eV": 0.0, "absorption_of_a_small_sphere_in_water_um2_per_um3": {"400 to 700 nm": 11, "700 to 1350 nm": 7.2}, "mean_interband_ε2_from_800_to_2500_nm": 20}, "structure": {"cell": {"a": 5.687, "b": 3.652, "c": 6.077, "beta": 90.27}, "sites": [["Pt", "2e", -0.0016, 0.25, 0.1828], ["Pt", "2e", 0.4926, 0.25, 0.2914], ["Ge", "2e", 0.1843, 0.25, 0.586], ["Si", "2e", 0.6842, 0.25, 0.9186]], "relaxed_in": "r²SCAN", "starting_structure": "a calculated one from the Open Quantum Materials Database"}, "ground_state": {"method": "r²SCAN", "program": "dft", "energy_above_hull_meV_per_atom": 9, "magnetic_order": "none"}, "notes_on_the_results": {"notes": ["The free electrons' plasma energy is 4.63 eV (4.8 along b, 4.8 at 18° from a and 4.2 at 19° from c). The plasmon is given for light polarised in the direction in which the crystal conducts best. That polarisation's ε₁ first rises through zero at 1.46 eV, but with an ε₂ of 18 that is too damped to count as a plasmon. The lowest zero that is sharp, or has little loss, is the plasmon at 19.64 eV.", "Up to 8 eV, the mean ε₂ of the transitions between bands has a local peak of 21 at 2.8 eV. For light polarised in the direction in which the crystal conducts best, the ε₂ of the transitions between bands is already over 1 at 0.3 eV, the lowest energy that is looked at, so no onset is given. A clear window, in which it stays under 1 just above the plasmon, is looked for only where the plasmon lies under 5 eV.", "The absorption of a small sphere of it in water has no strong, clear peak between 0.5 and 5 eV, but rises to 46 μm² per μm³ by 5 eV. The sphere's plasmon needs ε₁ near −3.5 and a small ε₂.", "From 2.79 eV to 6.19 eV, ε₁ is negative for one polarisation and positive for another, and that is the widest of several such stretches. But to count as hyperbolic it has to be larger in size than ε₂ in both, and no such range is 0.05 eV wide. Within that stretch it comes nearest at 3.20 eV, where ε is −2.4 + 15i along b and 3.5 + 15i at 13° from c."]}, "run_times": {"this_property": ["r²SCAN single point with independent-particle optics (8 atoms, 480 k-points, 59 empty bands, k·p interpolation between the k-points): 99 min on 4 vCPUs (AMD EPYC)."]}}